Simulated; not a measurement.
{"formula": "Cs5U2S4ICl8", "space_group": "Immm", "property": "magnetic ground state among collinear orders", "method": {"name": "r²SCAN+rVV10", "program": "dft", "known_error": "On compounds of Ce, Yb and the actinides in our tests, it told rightly whether a magnet has a net moment or is an antiferromagnet in 29 of 41, and gave moments to 30 of 43 that have no magnetic order."}, "notes": ["The moments are spins alone, and a site's is that within a sphere whose radius is about 0.4 of its atom's shortest bond.", "A partly filled 5f shell has several states in r²SCAN, and a calculation can end in one that is up to 0.1 eV per atom above the lowest, with another gap and another ranking of the magnetic orders.", "The moments on uranium are the spins alone, without the orbital moment, which opposes the spin and is usually as large or larger. The real moments on uranium, and their order, may be quite different, or they may vanish.", "The fillings of the 5f orbitals in these states weren't compared, so some of the difference between them may not be a coupling of the spins.", "r²SCAN puts the filled 5f levels of uranium too high and the empty ones too low, so the real gap may be much wider than r²SCAN's, as it was by 1.5 to 2 eV in our tests of three dioxides.", "The ground state leaves out spin–orbit coupling, which may narrow its gap."], "caution": "Some of these results are doubtful; see the notes after them.", "structure": {"cell": {"a": 7.429, "b": 10.465, "c": 17.278}, "sites": [["Cs", "2a", 0, 0, 0], ["Cs", "8l", 0, 0.2624, 0.3366], ["U", "4j", 0.5, 0, 0.3914], ["S", "8n", 0.2445, 0.4014, 0], ["I", "2b", 0, 0.5, 0.5], ["Cl", "8l", 0, 0.241, 0.1384], ["Cl", "8m", 0.2551, 0, 0.2782]], "relaxed_in": "r²SCAN+rVV10", "starting_structure": "a calculated one from the Materials Project"}, "values": {"magnetic_order": "antiferromagnetic", "kind_of_order_is_decided_in_this_method": true, "net_moment_μB_per_formula_unit": 0.0, "site_moments_μB": {"U": [1.91, -1.91], "S": [0.04, -0.04, 0.0]}, "list_of_orders": [{"order": "the ground state's order (spins opposed in half of the U–U pairs at 3.79 Å, all at 7.46 Å and half at 8.03 Å)", "energy_meV_per_magnetic_atom": -157}, {"order": "parallel spins", "energy_meV_per_magnetic_atom": 0}, {"order": "spins opposed in none of the U–U pairs at 3.79 Å, all at 7.46 Å and half at 8.03 Å", "energy_meV_per_magnetic_atom": 0.1}, {"order": "spins opposed in none of the U–U pairs at 3.79 Å, none at 7.46 Å and half at 8.03 Å", "energy_meV_per_magnetic_atom": 0.1}, {"order": "spins opposed in all of the U–U pairs at 3.79 Å, all at 7.46 Å and half at 8.03 Å", "energy_meV_per_magnetic_atom": 11.8}]}, "ground_state": {"method": "r²SCAN+rVV10", "program": "dft", "energy_above_hull_meV_per_atom": 0}, "notes_on_the_results": {"notes": ["By their coarse meshes of k-points, the list's energies can be several meV off.", "Spins are opposed in half of the U–U pairs at 3.75 Å.", "This is the lowest state found from ten collinear starts. The list's distances and energies, per U, are from rougher runs with fewer k-points, on the structure relaxed from parallel spins. With the two compared states relaxed and with the full k-points, this state lies 169 meV per U below parallel spins. The list leaves out further states, from +0.3 up.", "Its bands and formation energy have no values with spin–orbit coupling, since the further runs for that didn't find the crystal's magnetic state again.", "The sizes of their spin moments in μB with the coupling, and in brackets without it, are: U 1.76 (1.91), net 0.00 (2.00) per formula unit."]}}